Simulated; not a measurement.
{"step": "CoCp(CO)2* → Co(CO)2* + (Cp)*", "covered_by": "I*, 9 in the cell, or 6.1 a nm²", "abbreviations": {"Cp": "cyclopentadienyl, C5H5"}, "face": "CoSi₂(111)", "about": "Part of a network of reactions for the thermal atomic layer deposition of CoSi2 on itself. The slab was cut from the crystal at rev-vdW-DF2's lattice (a = 5.349 Å), and is 10.7 Å thick, with its lowest 50% of atoms held and Si outermost. In rev-vdW-DF2 it had the lowest surface energy of 18 endings of 9 low-index faces that aren't polar, each in its smallest cell, at chemical potentials midway between those of the film's equilibria with its two neighbouring solids. In rev-vdW-DF2's tests of this slab with Cl, CO and an adatom, a finer k-mesh than the energies' moved an energy of adsorption by up to 0.02 eV (1.6%), a wider cell (where the site was the same) by 0.01 eV (1.2%), and more held layers by 0.09 eV (7.5%), where the percentages are of those energies' mean size.", "method": "Plane-wave PAW DFT in our DFT code. rev-vdW-DF2 made the structures and vibrations, from starts that learned potentials proposed, and r²SCAN+rVV10, optB88-vdW and RPBE are single points on those structures. optB88-vdW is close kin to rev-vdW-DF2, so their agreement shows little. RPBE has no dispersion, so it binds large fragments too weakly, to the slab and to each other. A star marks what is adsorbed. Energies are electronic, with no zero-point energy unless they say so. PET-MAD ran with D3 dispersion. The slab is Co48Si96, with its lowest 72 atoms held, in a cell of 1.49 nm² by 30 Å, with a dipole correction. Its k-mesh is 2×2 shifted for structures and 3×3 shifted for energies, which are extrapolated from a Gaussian smearing of 0.2 eV. Each energy had a search for lower electronic states. rev-vdW-DF2's also tested for a magnet, and the other methods have spin only where it found one. In a bond or a structure the slab's atoms are marked (s) and the layer's (l), and z is from the slab's highest atom under the layer alone. Atoms count as bonded within 1.22 times the sum of their covalent radii plus 0.1 Å, and hollows of different stacking aren't told apart. Wavenumbers are with the slab held still, so by the reduced mass the stretch of a bond to one of its atoms is too low, by up to about half where that atom is much the lighter. The layer is held still too, so the stretch of a heavy atom's bond to one of its light atoms can be several times too low. The layer's copies are spectators, and whatever the equation names is added to them. Every structure has that same count, which stay whole on the slab but are arranged anew, and its energy is taken against the layer alone, as its own search arranged it, which needn't be the lowest way. What is added can squeeze the spectators into the rest of a small cell, which can cost more than on a wide face at this coverage. Only a metal atom that is added, bare or in a complex, may bond to spectators, and not if one of its ligands is their like. Any other bond to one counts as another species, and so as another step. Whether such a layer would form, or last at a process's temperature, isn't tested here. Each reactant and product is at its lowest found, in a cell of its own with the whole layer. But CoCp(CO)2* was sought by landing the free molecule, so a lower form may lie behind a barrier. A path may pass through such a form, and the values still count from the given one.", "the_layer_alone_in_rev-vdW-DF2": {"copies_by_their_bonds": {"I to 1 Co and 1 Si": 3, "I to 1 Si": 3, "I to 1 Co and 2 Si": 3}}, "search": "The learned potential PET-MAD began 32 scans, tried tops in 48 further arrangements of the spectators, and refined the lowest. DFT tried 2 of its lowest paths, and a lower one may exist. Moves between sites, of the spectators too, are taken to be faster than the step.", "known_errors": ["Against 15 barriers of small molecules on Ru, Rh, Ir and NiAl, derived from measurements (three are those of functionals that match molecular beams, one of them RPBE), the mean absolute error was 0.41 eV (46% of the mean size) in rev-vdW-DF2, 0.50 (55%) in r²SCAN+rVV10, 0.35 (39%) in optB88-vdW and 0.16 (18%) in RPBE. On average rev-vdW-DF2 put the 7 from the gas 0.56 eV (77%) too low, the 5 splittings on the surface 0.29 eV (31%) too low and the 3 recombinations 0.28 eV (22%) too high. In rev-vdW-DF2, 29 differences between them of over 0.2 eV (0.87 on average) were 58% off, and 86% had the right sign. So rev-vdW-DF2 missed our pass mark (0.2 eV and 25%, with differences under 50% off and 85% right in sign). RPBE met it. Trends between faces are barely tested. No measured case had a halogen, a precursor or a large ligand, or was on Mo or a silicide.", "In all 26 whole reactions that were checked against tabulated enthalpies (of metal halides, carbonyls and RuO₄), all four methods put the way from the gaseous precursor to the film too far uphill, by a mean 1.6 to 1.9 eV a molecule (47% to 57% of the mean size). Their spread doesn't show this error, and how it's shared among the steps is unknown.", "That check is of clean faces. Among spectators only two values were checked, water's binding among O on Ru and CO's barrier to burning among O on Rh (with 0.44 of a layer, against the measured 0.5), and the mean absolute error was 0.18 eV (20% of the mean size) in rev-vdW-DF2, 0.33 (37%) in r²SCAN+rVV10, 0.18 (21%) in optB88-vdW and 0.27 (30%) in RPBE. These are too few for a pass.", "A lower arrangement may exist. A fragment that is no step's reactant has seldom had such a start.", "It found one for 1 of the 2 that had none.", "In 14 random cases with no spin in the narrower cells, VASP's r²SCAN+rVV10 gave the saddles' heights over their two ends within 0.008 eV of this program's on average (1.0% of their mean size), and 0.04 eV at worst."], "outcome": "On the lowest proposed path DFT couldn't converge this step's saddle, so the barrier is only an estimate, which may be too high or too low. The top is no stationary point: DFT relaxed it with its reacting coordinates held where PET-MAD's path was highest, and with springs on any other bond within the adsorbate that was about to part. ", "top_above_the_reactants_eV": {"clean": {"rev-vdW-DF2": 0.69, "r²SCAN+rVV10": 0.84, "optB88-vdW": 0.72, "RPBE": 0.81}}, "top_above_the_free_molecule_eV": {"clean": {"rev-vdW-DF2": -0.64, "r²SCAN+rVV10": -0.79, "optB88-vdW": -0.6, "RPBE": 0.86}}, "entrance": {"about": "A rough estimate of what it costs to get through the layer. PET-MAD pressed the molecule through the layer onto the slab and lifted it off in several ways, and DFT relaxed only the highest point of the lowest one or two, with the height of its centre held and springs that keep its bonds from stretching far, which can raise it. A point whose layer then moved by over 0.8 Å is passed over, so the easiest way in may be lower. It lay 2.8 Å from the slab. That is no saddle, it includes any rearranging of the layer, and the factor has no entropy. In rev-vdW-DF2 it takes 1.1 eV/Å to hold it there, so it's on a steep slope, and the top lies elsewhere. The layer moved by up to 0.7 Å in that relaxation, so a point further in may lie higher.", "above_the_free_molecule_eV": {"rev-vdW-DF2": 0.67, "r²SCAN+rVV10": 0.09, "optB88-vdW": 0.82, "RPBE": 2.87, "range": "2.78 eV, 250% of their mean size (0.73 eV without RPBE)", "signs": "agree"}, "°C": [200, 300, 400], "log10_Boltzmann_factor": {"rev-vdW-DF2": [-7.1, -5.9, -5.0], "r²SCAN+rVV10": [-0.9, -0.8, -0.7], "optB88-vdW": [-8.8, -7.3, -6.2], "RPBE": [-30.6, -25.2, -21.5], "range": [29.7, 24.4, 20.8], "range_without_RPBE": [7.9, 6.5, 5.5]}}, "in_rev-vdW-DF2": {"apart": {"CoCp(CO)2*": "it lies clear of the slab"}, "at_the_top": {"bonds_to_the_slab_Å": {"Co1–Si(s)": [2.21], "Co1–Co(s)": [2.59], "C14–Co(s)": [1.88], "C14–Si(s)": [2.21], "O15–Si(s)": [1.84]}, "own_bonds_Å": {"C2–C4": 1.44, "C4–C6": 1.46, "C6–C8": 1.37, "C2–C10": 1.38, "C8–C10": 1.45, "Co1–C12": 1.77, "C12–O13": 1.15, "Co1–C14": 1.76, "C14–O15": 1.27}, "bader_charge_e": -1.07, "bader_charges_e": {"Co1": 0.28, "C2": -0.06, "C4": -0.1, "C6": -0.05, "C8": -0.04, "C10": -0.04, "C12": 0.9, "O13": -1.13, "C14": 0.35, "O15": -1.29}, "work_function_eV": {"the_layer_alone": 4.74, "with_it": 4.69}, "wavenumbers_cm-1": "107i 40 51 64 98 103 132 144 148 162 184 209 374 401 411 456 503 519 546 569 604 684 695 759 767 818 852 873 952 991 1027 1058 1109 1241 1262 1359 1396 1405 1500 1978 3104 3110 3122 3131 3147", "to_the_nearest_spectators_Å": ["Co1–I(l) 2.64", "O15–I(l) 3.05", "H5–I(l) 3.10"]}}, "notes": ["CoCp(CO)2* is bound differently on the clean face (Co to 1 Co and 1 Si; C to 1 Co), so the two faces' values are of unlike states.", "In RPBE the reactant lies above the free molecule at this structure, so barriers and rates from that state mean little there."], "run_times": ["a search for a fragment's layers with the learned potential PET-MAD (158 atoms): 3,680 s on 16 vCPUs (AMD EPYC).", "anneals by molecular dynamics, and relaxations with a learned potential, and not DFT (153 atoms): 101 s on one shared H100.", "relaxations with a learned potential, and not DFT (153 atoms): 2 s on one shared H100.", "rev-vdW-DF2 relaxation of a slab in our DFT code, 5 runs (153 atoms): 112 to 397 s each on 16 vCPUs (AMD EPYC, Intel Xeon).", "rev-vdW-DF2 single point on a slab in our DFT code, with a search for lower electronic states, 3 runs (153 atoms): 87 to 1,622 s each on 16 vCPUs (AMD EPYC, Intel Xeon).", "a search for a fragment's poses with the learned potential PET-MAD (159 atoms): 2,742 s on 16 vCPUs (AMD EPYC).", "a search for a step's saddles with the learned potential PET-MAD, 2 runs (159 to 168 atoms): 5,588 to 10,193 s each on 16 vCPUs (AMD EPYC).", "a search for a fragment's poses among spectators with the learned potential PET-MAD (168 atoms): 3,755 s on 16 vCPUs (AMD EPYC).", "rev-vdW-DF2 search for a saddle and its ends in our DFT code, with the learned potential PET-MAD choosing the steps (168 atoms): 12,417 s on 16 vCPUs (Intel Xeon).", "r²SCAN+rVV10 single point on a slab in our DFT code, with a search for lower electronic states, 2 runs (153 to 168 atoms): 370 to 474 s each on 16 vCPUs (AMD EPYC, Intel Xeon).", "optB88-vdW single point on a slab in our DFT code, with a search for lower electronic states, 2 runs (153 to 168 atoms): 170 to 306 s each on 16 vCPUs (Intel Xeon).", "RPBE single point on a slab in our DFT code, with a search for lower electronic states, 2 runs (153 to 168 atoms): 119 to 147 s each on 16 vCPUs (AMD EPYC, Intel Xeon).", "a run of our DFT code that needed more memory (168 atoms): 946 s on 16 vCPUs (AMD EPYC).", "rev-vdW-DF2 single point on a slab in our DFT code, with a search for lower electronic states (168 atoms): 551 s on 32 vCPUs (Intel Xeon).", "rev-vdW-DF2 force constants of an adsorbate by finite differences in our DFT code, 3 runs (168 atoms): 981 to 2,143 s each on 16 vCPUs (AMD EPYC, Intel Xeon)."]}